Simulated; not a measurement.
{"formula": "SrZnS2", "space_group": "Pnma", "property": "Bader charges", "method": {"name": "r²SCAN, with Bader's analysis of the density", "program": "our DFT code", "known_error": "In our tests on over 100 crystals, our DFT code's and VASP's mean charges of an element differed by 0.01 e in the median, and by about 0.3 e at most, in perchlorates, where our DFT code's match a calculation with all the electrons."}, "notes": ["Sites are numbered by element in the order of the structure's list, and are given only where an element's atoms differ by 0.05 e or more.", "A Bader charge is not an oxidation state: in a salt it's usually smaller, and in an alloy it also counts how the atoms share the space.", "Our own script averages the atoms' charges, and gives any maximum of the density on a bond between two like atoms of a non-metal or metalloid to those atoms.", "The remaining notes are on the crystal's structure and ground state.", "The gap in r²SCAN is typically 20 to 30% too narrow, by our tests."], "values": {"mean_charges_e": {"Sr": 1.55, "Zn": 0.93, "S": -1.24}, "charges_of_unlike_sites_e": {"S1": -1.2, "S2": -1.28}, "mean_basin_volumes_Å3": {"Sr": 19.3, "Zn": 13.8, "S": 30.9}}, "structure": {"cell": {"a": 6.774, "b": 3.914, "c": 14.309}, "sites": [["Sr", "4c", 0.0612, 0.25, 0.161], ["Zn", "4c", 0.3823, 0.25, 0.9362], ["S", "4c", 0.2259, 0.25, 0.5247], ["S", "4c", 0.2493, 0.25, 0.7932]], "relaxed_in": "r²SCAN", "starting_structure": "a calculated one from the Alexandria database"}, "ground_state": {"method": "r²SCAN", "program": "our DFT code", "energy_above_hull_meV_per_atom": 82, "magnetic_order": "none"}, "run_times": {"this_property": ["Our DFT code, r²SCAN single point with Bader charges (16 atoms, 112 k-points): 28 s on 4 vCPUs (AMD EPYC)."]}}